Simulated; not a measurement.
{"material": "amorphous SiO₂/largely crystalline HfO₂ with an oxide layer of 50% Ce and 50% Ti", "family": "dipole layers between amorphous silica and largely crystalline hafnia", "design": {"dopant": "Ti", "codopant": "Ce", "share": 50}, "added_cations_1e14_per_cm2": {"Ce": 3.63, "Ti": 3.63}, "method": "Learned potentials made this structure. NEP89 quenched the two films, and PET-MAD relaxed them, and then, with every mass set to 25 u, melted the middle of the stack at 5000 K, held it at 3200 K for 4.5 ps, cooled it to 1400 K in 9 ps and then to 100 K, and relaxed it. r²SCAN at 500 eV (PAW, Γ point, dipole correction) then relaxed it for up to 12 steps, towards 0.12 eV/Å. Atoms tagged 0 stayed where the potentials put them, and those tagged 2 moved as one body. The undoped stacks' and crystalline oxides' values were calculated beforehand in the DFT code, with the same PAW files. A threshold shift is the vacuum step of a blank, which is the same stack with a layer of HfO₂, less this stack's.", "check_against_measurements": "This method missed its check: for six elements, differences between mean shifts were 0.32 V off, where 0.25 was allowed and predicting no change gives 0.44. That supports a large change's direction, and not its size. The other quantities are unchecked. No measured shift was compared for Ce. Measured with Ti alone, in other stacks: about +0.25 V for 1 nm of its oxide (Maeng et al., Applied Physics Letters 96, 082905, 2010).", "limits": "There is no silicon channel, gate metal or fixed charge, and the layer was put at the interface by hand. The potentials have no explicit long-range electrostatics. PET-MAD's energies favour large dipoles more than r²SCAN's do, so it probably exaggerates differences between layers. The slab's free faces can set its gap. The melt's height is fixed by an assumed volume for each oxide, which the added thickness mostly repeats.", "note": "This is one small glass. Its step scatters from glass to glass by 0.6 to 1.2 V, depending on the layer, so only the mean of many is a prediction. A state's shares are as the DFT code divides it among the atoms, and another division would give other shares.", "zero_of_the_shifts": "The blank only adds HfO₂ to HfO₂, which should shift nothing, yet its vacuum step lies 0.26 ± 0.05 V from that of the stack with no layer, for an unknown cause. So the zero of these shifts is unsure by about that much, and those from the blank were mostly more negative than the measured ones.", "threshold_shift_of_all_cells_V": {"mean": -0.348, "standard_error": 0.055, "cells": 124, "mean_from_the_stack_with_no_layer": -0.085}, "r2SCAN": {"vacuum_step_hafnia_less_silica_eV": -1.041, "slab_gap_eV": 1.173, "highest_filled_state_shares": {"Si": 0.0, "O": 0.95, "Hf": 0.05, "Ti": 0.0, "Ce": 0.0}, "lowest_empty_state_shares": {"Si": 0.0, "O": 0.03, "Hf": 0.0, "Ti": 0.0, "Ce": 0.97}, "threshold_shift_V": -0.363, "largest_force_left_eV_per_angstrom": 0.108, "dopants": {"Ce": {"effective_coordination_number": 4.5, "oxygen_bond_angstrom": 2.193, "share_of_its_oxygens_on_Si": 0.44, "share_of_its_oxygens_on_Hf": 0.28}, "Ti": {"effective_coordination_number": 4.5, "oxygen_bond_angstrom": 1.888, "share_of_its_oxygens_on_Si": 0.33, "share_of_its_oxygens_on_Hf": 0.39}}, "Si_O_Si_bridges": 41, "oxygens_on_one_Si": 14, "O_O_bonds": 0}, "structure_from_the_learned_potentials": {"cell_angstrom": [10.5, 10.5, 29.0], "elements": "Si O Si O O Si Si O Si O O O O Si O Si O O O O Si O Si O O Si Si Si O O O O Si O O Si O O O Si O O O Si O Si O O O O O O O Si Si O O O O O O O Si Si Si O Si O O Si O O O Hf O O O Hf Hf O Hf O O O O O O O O O O Hf O O O Hf O O O Hf O O O O O Hf O O O Hf O Hf O Hf Hf O Hf O O O O O Hf Hf O Hf Hf O O O Hf O Hf Hf O O Hf O O O Hf O Hf Hf O O O Ti O O O Ce O Ti Ce O O O O O Ce O Ti O Ti O O Ce", "tags": "000011000110111111111010000111101010110101001101010011001110000000001100122111212212122122211111112122112221221221221211122211112212211221222111111111111111111111111111", "positions_angstrom": [[4.75, 7.036, 8.611], [2.42, 5.132, 5.865], [0.911, 1.338, 6.13], [9.968, 1.146, 5.361], [8.046, 8.422, 11.648], [7.302, 5.598, 9.267], [4.015, 5.354, 6.242], [6.361, 6.863, 8.821], [9.177, 10.267, 5.794], [10.06, 8.045, 9.658], [6.586, 10.491, 12.764], [8.077, 5.046, 7.963], [0.552, 3.756, 15.53], [3.566, 0.69, 10.639], [6.505, 4.341, 10.003], [9.112, 7.487, 10.866], [1.28, 9.869, 15.09], [8.355, 6.16, 10.332], [4.481, 0.882, 9.318], [2.044, 0.981, 10.212], [1.598, 4.668, 9.38], [4.184, 5.686, 7.851], [3.131, 8.28, 10.745], [8.884, 2.545, 8.075], [4.571, 6.675, 5.454], [6.017, 2.934, 6.217], [1.333, 4.062, 6.458], [7.056, 2.918, 10.718], [2.845, 4.44, 10.388], [10.348, 4.419, 12.711], [3.84, 9.672, 11.146], [9.097, 10.41, 7.434], [10.034, 5.878, 13.318], [2.568, 8.235, 5.474], [3.93, 1.627, 11.93], [8.727, 3.839, 7.102], [10.125, 6.94, 12.036], [6.932, 1.566, 9.78], [7.56, 3.459, 6.013], [9.706, 3.052, 16.133], [10.188, 4.301, 6.465], [8.575, 3.164, 11.14], [1.618, 2.688, 5.624], [0.97, 7.788, 8.826], [1.367, 6.228, 9.001], [0.612, 0.755, 10.953], [4.386, 8.223, 7.55], [0.681, 9.941, 11.861], [6.209, 0.022, 7.469], [9.904, 0.721, 9.848], [0.701, 8.116, 7.292], [10.209, 9.089, 5.273], [0.354, 2.079, 11.855], [2.059, 3.474, 15.026], [6.171, 10.5, 5.839], [0.667, 1.459, 7.729], [0.256, 4.098, 10.093], [6.099, 2.812, 12.019], [4.183, 7.216, 10.096], [5.818, 1.536, 5.378], [7.659, 10.104, 5.264], [1.819, 3.884, 7.98], [4.148, 8.184, 5.928], [5.887, 1.155, 8.579], [1.2, 8.951, 5.988], [4.926, 4.071, 5.825], [9.696, 1.158, 8.32], [5.078, 9.391, 5.338], [2.723, 4.414, 13.869], [10.127, 3.456, 11.444], [1.77, 10.483, 5.999], [5.759, 2.565, 7.788], [8.589, 5.887, 14.003], [4.366, 2.576, 23.312], [0.366, 9.579, 21.724], [1.453, 6.11, 17.981], [1.575, 0.752, 20.108], [5.736, 2.416, 19.642], [7.032, 7.826, 22.209], [9.332, 9.076, 13.925], [4.368, 6.074, 23.311], [3.223, 0.826, 23.734], [6.83, 0.793, 20.13], [5.665, 7.824, 23.682], [8.537, 4.259, 16.177], [0.368, 6.078, 21.724], [5.616, 9.578, 21.725], [3.832, 1.417, 16.746], [0.413, 4.326, 23.678], [8.142, 2.576, 21.92], [8.144, 6.076, 21.918], [5.13, 2.979, 16.486], [4.458, 3.558, 18.454], [8.515, 7.85, 16.36], [5.197, 7.796, 17.94], [2.947, 7.775, 18.033], [7.371, 10.065, 15.155], [9.663, 0.719, 19.295], [8.472, 4.326, 23.732], [0.215, 6.248, 19.632], [5.613, 2.577, 21.725], [3.224, 7.827, 23.733], [6.71, 4.333, 19.965], [1.586, 7.776, 20.082], [0.363, 2.575, 21.721], [9.617, 2.575, 23.308], [3.221, 4.326, 23.736], [9.52, 4.534, 19.627], [5.663, 4.325, 23.681], [9.62, 9.575, 23.312], [3.126, 4.068, 16.213], [9.617, 6.075, 23.309], [0.416, 0.827, 23.681], [2.636, 4.416, 18.364], [1.781, 4.326, 22.208], [2.894, 9.577, 21.922], [2.82, 0.483, 18.406], [5.616, 6.075, 21.724], [5.487, 2.275, 14.64], [3.391, 9.535, 16.771], [6.282, 10.182, 17.706], [8.474, 0.828, 23.736], [4.368, 9.576, 23.31], [7.031, 0.826, 22.21], [6.616, 7.895, 20.107], [5.619, 9.627, 19.51], [7.592, 6.245, 15.651], [3.813, 6.046, 18.999], [2.891, 2.577, 21.923], [2.895, 6.075, 21.922], [5.808, 6.271, 19.302], [5.664, 0.828, 23.683], [1.78, 0.825, 22.206], [0.105, 9.49, 19.644], [9.441, 1.563, 15.598], [8.143, 9.576, 21.928], [1.782, 7.826, 22.207], [3.642, 9.21, 19.306], [8.474, 7.823, 23.735], [0.415, 7.827, 23.68], [7.03, 4.326, 22.207], [1.598, 4.312, 20.068], [8.103, 4.133, 18.283], [0.266, 2.377, 19.534], [4.755, 5.747, 13.259], [7.184, 5.843, 17.821], [6.72, 2.672, 17.786], [7.563, 9.006, 13.389], [1.833, 2.43, 18.233], [0.657, 6.552, 14.256], [5.596, 4.961, 15.768], [1.063, 8.49, 13.382], [9.554, 7.808, 19.386], [2.876, 0.31, 15.338], [5.604, 9.097, 16.113], [4.36, 1.015, 19.55], [9.773, 2.929, 17.77], [2.511, 7.593, 12.037], [3.502, 6.983, 15.938], [6.586, 7.7, 14.46], [9.309, 9.879, 15.986], [2.251, 1.93, 14.698], [4.015, 5.589, 14.98], [1.264, 9.49, 18.027], [5.345, 1.194, 13.193], [2.125, 8.667, 9.51], [4.247, 10.372, 14.262], [4.19, 4.274, 11.978]]}, "structure_after_r2SCAN": {"cell_angstrom": [10.5, 10.5, 29.0], "elements": "Si O Si O O Si Si O Si O O O O Si O Si O O O O Si O Si O O Si Si Si O O O O Si O O Si O O O Si O O O Si O Si O O O O O O O Si Si O O O O O O O Si Si Si O Si O O Si O O O Hf O O O Hf Hf O Hf O O O O O O O O O O Hf O O O Hf O O O Hf O O O O O Hf O O O Hf O Hf O Hf Hf O Hf O O O O O Hf Hf O Hf Hf O O O Hf O Hf Hf O O Hf O O O Hf O Hf Hf O O O Ti O O O Ce O Ti Ce O O O O O Ce O Ti O Ti O O Ce", "tags": "000011000110111111111010000111101010110101001101010011001110000000001100122111212212122122211111112122112221221221221211122211112212211221222111111111111111111111111111", "positions_angstrom": [[4.75, 7.036, 8.611], [2.42, 5.132, 5.865], [0.911, 1.338, 6.13], [9.968, 1.146, 5.361], [8.098, 8.481, 11.555], [7.318, 5.619, 9.257], [4.015, 5.354, 6.242], [6.361, 6.863, 8.821], [9.177, 10.267, 5.794], [10.056, 8.067, 9.606], [6.613, 10.566, 12.521], [8.077, 5.046, 7.963], [0.744, 3.88, 15.425], [3.569, 0.714, 10.614], [6.508, 4.363, 9.98], [9.144, 7.506, 10.822], [1.399, 10.03, 14.989], [8.374, 6.17, 10.322], [4.475, 0.862, 9.286], [2.046, 1.023, 10.203], [1.617, 4.678, 9.371], [4.184, 5.686, 7.851], [3.13, 8.297, 10.748], [8.884, 2.545, 8.075], [4.571, 6.675, 5.454], [6.017, 2.934, 6.217], [1.333, 4.062, 6.458], [7.089, 2.944, 10.672], [2.899, 4.474, 10.34], [10.329, 4.445, 12.718], [3.818, 9.701, 11.146], [9.097, 10.41, 7.434], [10.038, 5.937, 13.258], [2.568, 8.235, 5.474], [3.988, 1.691, 11.851], [8.727, 3.839, 7.102], [10.186, 6.969, 11.967], [6.933, 1.581, 9.771], [7.56, 3.459, 6.013], [9.854, 3.22, 15.965], [10.188, 4.301, 6.465], [8.604, 3.187, 11.089], [1.618, 2.688, 5.624], [0.97, 7.788, 8.826], [1.367, 6.23, 8.998], [0.619, 0.776, 10.944], [4.386, 8.223, 7.55], [0.71, 9.94, 11.81], [6.209, 0.022, 7.469], [9.901, 0.74, 9.852], [0.701, 8.116, 7.292], [10.209, 9.089, 5.273], [0.349, 2.081, 11.872], [2.234, 3.609, 14.888], [6.171, 10.5, 5.839], [0.667, 1.459, 7.729], [0.307, 4.102, 10.122], [6.146, 2.881, 11.979], [4.189, 7.229, 10.099], [5.818, 1.536, 5.378], [7.659, 10.104, 5.264], [1.819, 3.884, 7.98], [4.148, 8.184, 5.928], [5.887, 1.155, 8.579], [1.2, 8.951, 5.988], [4.926, 4.071, 5.825], [9.696, 1.158, 8.32], [5.078, 9.391, 5.338], [2.857, 4.555, 13.711], [10.144, 3.466, 11.453], [1.77, 10.483, 5.999], [5.759, 2.565, 7.788], [8.558, 6.023, 13.85], [4.629, 2.729, 23.154], [0.629, 9.733, 21.565], [1.67, 6.25, 17.825], [1.821, 0.918, 19.954], [5.975, 2.573, 19.491], [7.295, 7.979, 22.051], [9.367, 9.206, 13.859], [4.632, 6.228, 23.153], [3.486, 0.98, 23.576], [7.095, 0.966, 19.965], [5.928, 7.978, 23.523], [8.735, 4.46, 16.037], [0.631, 6.231, 21.565], [5.88, 9.732, 21.567], [4.024, 1.543, 16.602], [0.676, 4.479, 23.52], [8.405, 2.729, 21.762], [8.408, 6.23, 21.76], [5.318, 3.116, 16.343], [4.672, 3.703, 18.314], [8.38, 8.1, 16.233], [5.397, 7.898, 17.761], [3.132, 7.932, 17.954], [7.365, 10.299, 14.908], [9.917, 0.843, 19.126], [8.736, 4.48, 23.573], [0.456, 6.377, 19.485], [5.877, 2.731, 21.567], [3.487, 7.98, 23.575], [6.968, 4.48, 19.812], [1.858, 7.903, 19.916], [0.626, 2.728, 21.562], [9.881, 2.728, 23.15], [3.485, 4.48, 23.578], [9.783, 4.653, 19.44], [5.927, 4.478, 23.523], [9.884, 9.729, 23.154], [3.324, 4.201, 16.048], [9.88, 6.228, 23.15], [0.679, 0.981, 23.522], [2.861, 4.573, 18.215], [2.044, 4.48, 22.049], [3.157, 9.73, 21.763], [3.061, 0.631, 18.284], [5.88, 6.229, 21.566], [5.619, 2.382, 14.521], [3.571, 9.667, 16.623], [6.608, 10.276, 17.549], [8.738, 0.982, 23.578], [4.631, 9.73, 23.152], [7.294, 0.98, 22.052], [6.861, 8.043, 19.938], [5.907, 9.797, 19.37], [7.627, 6.383, 15.53], [4.029, 6.184, 18.874], [3.154, 2.73, 21.764], [3.158, 6.229, 21.763], [6.022, 6.423, 19.16], [5.927, 0.981, 23.524], [2.044, 0.979, 22.048], [0.349, 9.629, 19.512], [9.5, 1.786, 15.348], [8.406, 9.73, 21.769], [2.046, 7.98, 22.049], [3.926, 9.369, 19.157], [8.737, 7.977, 23.577], [0.678, 7.981, 23.521], [7.293, 4.48, 22.049], [1.845, 4.467, 19.914], [8.313, 4.279, 18.132], [0.485, 2.529, 19.362], [4.905, 5.853, 13.095], [7.371, 5.973, 17.674], [6.927, 2.818, 17.612], [7.589, 9.123, 13.246], [2.034, 2.587, 18.067], [0.614, 6.605, 14.25], [5.76, 5.129, 15.63], [1.085, 8.548, 13.388], [9.813, 7.948, 19.236], [3.007, 0.44, 15.215], [5.724, 9.233, 15.993], [4.63, 1.156, 19.385], [9.924, 3.007, 17.588], [2.522, 7.607, 12.045], [3.659, 7.123, 15.756], [6.609, 7.857, 14.3], [9.238, 10.134, 15.839], [2.444, 2.076, 14.541], [4.166, 5.731, 14.834], [1.548, 9.608, 17.936], [5.43, 1.268, 13.085], [2.128, 8.664, 9.507], [4.352, 10.456, 14.131], [4.313, 4.373, 11.865]]}, "run_times": ["melt and quench of 2 cells with the learned potential PET-MAD, 64 runs (168 atoms): 2,435 to 5,540 s each on 4 vCPUs (AMD EPYC, Intel Xeon).", "r²SCAN relaxation, 128 runs (168 atoms): 388 to 6,854 s each on 16 vCPUs (AMD EPYC, Intel Xeon).", "HSE06 single point, 3 runs (168 atoms): 588 to 840 s each on 16 vCPUs (AMD EPYC)."]}